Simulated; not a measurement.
{"formula": "C16H16CuN2S4", "space_group": "P2_1/c", "property": "effective masses", "method": {"name": "r²SCAN+rVV10 without spin–orbit coupling or phonons, as the bare bands' conductivity masses, averaged over each edge's carriers at 300 K", "program": "The DFT code and BoltzTraP2 26.3.1"}, "notes": ["A carrier's mass is the harmonic mean over directions.", "The distance to the next band is the least at one k-point, among the states within 0.1 eV of the edge.", "A density-of-states mass is that of one band with both spins which would hold as many carriers.", "The moments are held in their order, which a real crystal may have lost at 300 K. Another order, even of nearly the same energy, can halve or double a heavy mass.", "Values are capped at 50 mₑ. A heavier mass is only rough, and the interpolation's noise can make it far too light.", "Coordinates of k are in the reciprocal axes of the conventional cell.", "The remaining notes are on the crystal's structure and ground state.", "Without a U, the gap in r²SCAN+rVV10 of a compound with moments on an open d shell can be several times too narrow.", "r²SCAN+rVV10 can choose the wrong magnetic order, or give one to a crystal that really has none."], "caution": "Some of these results are doubtful; see the notes after them.", "structure": {"cell": {"a": 7.22, "b": 6.594, "c": 18.596, "beta": 101.16}, "sites": [["N", "4e", 0.4917, 0.2265, 0.1156], ["H", "4e", 0.031, 0.25, 0.7093], ["H", "4e", 0.0715, 0.2155, 0.3447], ["H", "4e", 0.2104, -0.013, 0.657], ["H", "4e", 0.2987, 0.0648, 0.9261], ["H", "4e", 0.315, 0.5755, 0.9176], ["H", "4e", 0.3995, 0.499, 0.8381], ["H", "4e", 0.4346, 0.737, 0.2388], ["H", "4e", 0.4519, 0.5226, 0.0741], ["Cu", "2a", 0, 0, 0], ["C", "4e", 0.1283, 0.1519, 0.7453], ["C", "4e", 0.1516, 0.1724, 0.8211], ["C", "4e", 0.23, 0.0046, 0.7159], ["C", "4e", 0.2778, 0.0486, 0.8671], ["C", "4e", 0.3276, 0.157, 0.0787], ["C", "4e", 0.3561, 0.6209, 0.2615], ["C", "4e", 0.3803, 0.5956, 0.337], ["C", "4e", 0.4391, 0.5683, 0.8921], ["S", "4e", 0.1609, 0.1939, 0.5247], ["S", "4e", 0.2629, 0.5932, 0.5818]], "relaxed_in": "r²SCAN+rVV10", "starting_structure": "a measured one from the Crystallography Open Database"}, "values": {"electron_mass_mₑ": 16, "electron_masses_by_direction_mₑ": {"along b": 7.7, "along a": 18, "normal to the ab plane": "over 50"}, "electron_density_of_states_mass_mₑ": 6.4, "effective_density_of_conduction_states_at_300_K_per_cm3": 4.1e+20, "conduction_bottom_at": "zone-boundary point k = (0.5, 0.5, 0)", "distance_to_the_next_conduction_band_of_its_spin_eV": 0.0, "distance_to_the_conduction_bottom_of_the_other_spin_eV": 1.06, "hole_mass_mₑ": 27, "hole_masses_by_direction_mₑ": {"along b": 12, "along a": 38, "normal to the ab plane": "over 50"}, "hole_density_of_states_mass_mₑ": 7.8, "effective_density_of_valence_states_at_300_K_per_cm3": 5.5e+20, "valence_top_at": "Γ", "distance_to_the_next_valence_band_of_its_spin_eV": 0.0, "distance_to_the_valence_top_of_the_other_spin_eV": 1.26}, "ground_state": {"method": "r²SCAN+rVV10", "program": "dft", "energy_above_hull_meV_per_atom": 183, "magnetic_order": "ferromagnetic", "kind_of_order_is_decided_in_this_method": false}, "notes_on_the_results": {"notes": ["Electrons, whose edge lies at the zone-boundary point k = (0.5, 0.5, 0): 7.68 mₑ along b, 18.2 along a and 1600 normal to the ab plane, with a harmonic mean of 16.2. Their density-of-states mass, that of one band with both spins which would hold as many carriers as all their valleys do, is 6.42 mₑ. Two bands of one spin meet at the edge, to within 5 meV. The other spin's edge lies about 1.06 eV higher.", "Holes, whose edge lies at Γ: 12.1 mₑ along b, 38.5 along a and 840 normal to the ab plane, with a harmonic mean of 27.3. Their density-of-states mass, that of one band with both spins which would hold as many carriers as all their valleys do, is 7.80 mₑ. At the edge's own wavevector, the next band of its spin lies 0.01 eV lower. Among the states within 0.1 eV of the edge, that vertical distance falls to zero. The other spin's edge lies about 1.26 eV lower.", "The gap of these bands, 0.84 eV, is well under HSE06's, 2.01, but HSE06 can overstate the gaps of such compounds, so either may be the nearer.", "The remaining notes are on the crystal's structure and ground state.", "Its volume ends 5% smaller than in the measured structure from which it began. The calculation leaves out thermal and zero-point expansion.", "The magnetic order is undecided, since the lowest states are too close to rank with confidence.", "The gap depends on the order: in r²SCAN+rVV10 and on the same k-points, another state, with opposed spins and no net moment, has a gap that is 0.09 eV wider."], "on_the_method": {"known_error": "We have no test on magnets or on crystals of molecules or on bands as narrow as its electrons' and holes', whose masses depend strongly on the functional, and whose real carriers often hop as small polarons."}}, "run_times": {"this_property": ["r²SCAN+rVV10 single point with band energies, 4 runs (78 atoms, 50 k-points, spin-polarised): from 2.0 min (bands at 28 k-points) to 9.1 min (bands at 320 k-points) on 16 vCPUs (Intel Xeon), summing to 18 min.", "BoltzTraP2, band interpolation and Boltzmann transport (78 atoms, 4 bands, 73 irreducible k-points): 3 s on 4 vCPUs (AMD EPYC).", "Together these used 4.7 vCPU-hours."]}}